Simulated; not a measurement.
{"formula": "CrCmPoO6", "space_group": "P-31c", "property": "orbital make-up of the electronic states", "method": {"name": "r²SCAN, with Löwdin's projections of the states", "program": "our DFT code", "known_error": "In our tests on 61 crystals, our DFT code and VASP agreed within 0.05 eV on a centre and 1 point on a share nine times in ten, but another choice of orbitals often changes a share by 10 to 60% of itself, and typically moves a centre by 0.1 eV, or by 0.3 for an early metal's d and 0.7 for a metal's p."}, "notes": ["Our DFT code projects the states on free atoms' orbitals, made orthogonal by Löwdin's method, and our own script averages over energy, so counts and shares are approximate.", "A shell's centre is the mean energy of the middle 80% of its filled states, over all its element's atoms, and its marks are the means around their 10% and 90% points. Its count includes its share of the bonds, so a formally empty shell has one too.", "What a shell has below the lowest energy that is counted, as in the 2s bands of N, O and F, is left out, so its count can be short.", "Energies are from the valence-band top, and states are counted down to −12 eV. A shell may have gaps between its marks, so its centre is a mean and needn't be a level. Weight in a distant band can pull a mark far out, and the centre too.", "In reality the 5f states of Cm are much changed by spin–orbit coupling and by correlation, which are left out, so their figures are only a rough guide.", "The shares of the highest filled and the lowest empty state are means over any states that are degenerate with them. Those within 0.3 eV can differ, since a flatter band nearby can outweigh that state.", "The rest of the states lies in shells that aren't named, such as most elements' outer s, or in no orbital, as between the atoms. Most metals' empty p shells aren't projected on, so their neighbours' counts and shares take in part of that weight.", "The d shell of Cm is wide enough to take in part of the neighbours' states, so its weight in the filled states can be too high.", "These states are calculated without spin–orbit coupling, which would split Po 6p.", "The remaining notes are on the crystal's structure and ground state.", "Nearly all the compounds of Cm and Po from which the hull is built are copies of like elements' compounds, so a missing competing phase is likelier than usual.", "Without spin–orbit coupling, the gap in r²SCAN of a compound of Pb, Bi or Po can be far wider than the real one, as it is in PbTe and Bi₂Te₃.", "r²SCAN can choose the wrong magnetic order, or give one to a crystal that really has none."], "caution": "The crystal's structure or ground state is in some doubt; see the notes after the results.", "structure": {"cell": {"a": 5.292, "c": 10.024}, "sites": [["Cr", "2c", "1/3", "2/3", 0.25], ["Cm", "2b", 0, 0, 0], ["Po", "2d", "2/3", "1/3", 0.25], ["O", "12i", -0.0194, 0.3518, 0.6403]], "relaxed_in": "r²SCAN", "starting_structure": "a guess, made by putting other elements into another crystal's structure, with its cell estimated from like compounds, by learned potentials and a fit to DFT's volumes"}, "values": {"filled_shells": {"Cr 3d": {"electrons_per_atom": 4.0, "centre_eV": -2.47, "lower_mark_eV": -5.5, "upper_mark_eV": -0.3}, "Cm 6d": {"electrons_per_atom": 1.0, "centre_eV": -4.03, "lower_mark_eV": -6.2, "upper_mark_eV": -1.9}, "Cm 5f": {"electrons_per_atom": 7.1, "centre_eV": -1.62, "lower_mark_eV": -2.9, "upper_mark_eV": -1.0}, "Po 6p": {"electrons_per_atom": 1.4, "centre_eV": -5.92, "lower_mark_eV": -6.4, "upper_mark_eV": -3.7}, "O 2p": {"electrons_per_atom": 4.9, "centre_eV": -3.47, "lower_mark_eV": -5.9, "upper_mark_eV": -1.6}}, "shares_within_0.3_eV_of_the_valence_band_top_percent": {"Cr 3d": 56, "O 2p": 33, "Cm 5f": 6, "Cm 6d": 1, "Po 6p": 1, "the rest": 3}, "shares_within_0.3_eV_of_the_conduction_band_bottom_percent": {"O 2p": 54, "Cr 3d": 17, "Cm 6d": 4, "Cm 5f": 2, "the rest": 22}, "shares_of_the_highest_filled_state_percent": {"Cr 3d": 50, "O 2p": 35, "Cm 5f": 10, "Po 6p": 2, "the rest": 3}, "shares_of_the_lowest_empty_state_percent": {"O 2p": 49, "Cr 3d": 22, "Cm 6d": 2, "the rest": 26}}, "ground_state": {"method": "r²SCAN", "program": "our DFT code", "energy_above_hull_meV_per_atom": 137, "magnetic_order": "antiferromagnetic"}, "notes_on_the_results": {"notes": ["The remaining notes are on the crystal's structure and ground state.", "A non-collinear magnetic order, of which none was calculated, is likely to be lower.", "The ground state's band edges weren't searched for again with spin–orbit coupling, so its gap with that may be too wide."]}, "run_times": {"this_property": ["Our DFT code, r²SCAN single point with density of states (36 atoms, 72 k-points, 396-point k-mesh for the density of states, spin-polarised): 4.9 min on 16 vCPUs (AMD EPYC)."]}}